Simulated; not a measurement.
{"formula": "Pb2ZrTiO6", "space_group": "P4mm", "property": "Bader charges", "method": {"name": "r²SCAN, with Bader's analysis of the density", "program": "our DFT code", "known_error": "In our tests on over 100 crystals, our DFT code's and VASP's mean charges of an element differed by 0.01 e in the median, and by about 0.3 e at most, in perchlorates, where our DFT code's match a calculation with all the electrons."}, "notes": ["Sites are numbered by element in the order of the structure's list, and are given only where an element's atoms differ by 0.05 e or more.", "A Bader charge is not an oxidation state: in a salt it's usually smaller, and in an alloy it also counts how the atoms share the space.", "Our own script averages the atoms' charges, and gives any maximum of the density on a bond between two like atoms of a non-metal or metalloid to those atoms.", "The values leave out spin–orbit coupling.", "The remaining notes are on the crystal's structure and ground state.", "The gap in r²SCAN is typically 20 to 30% too narrow, by our tests.", "With spin–orbit coupling a gap in r²SCAN is usually too narrow, so it needn't be nearer the real one than the gap without."], "values": {"mean_charges_e": {"Pb": 1.41, "Zr": 2.64, "Ti": 2.3, "O": -1.29}, "charges_of_unlike_sites_e": {"O1": -1.34, "O2": -1.17, "O3": -1.31}, "mean_basin_volumes_Å3": {"Pb": 20.6, "Zr": 10.1, "Ti": 7.2, "O": 13.2}}, "structure": {"cell": {"a": 5.646, "c": 4.325}, "sites": [["Pb", "2c", 0.5, 0, 0], ["Zr", "1a", 0, 0, 0.4384], ["Ti", "1b", 0.5, 0.5, 0.4485], ["O", "1a", 0, 0, 0.8946], ["O", "1b", 0.5, 0.5, 0.8513], ["O", "4d", 0.2583, 0.2583, 0.3535]], "relaxed_in": "r²SCAN", "starting_structure": "a calculated one from the Materials Project"}, "ground_state": {"method": "r²SCAN", "program": "our DFT code", "energy_above_hull_meV_per_atom": 21, "magnetic_order": "none"}, "run_times": {"this_property": ["Our DFT code, r²SCAN single point with Bader charges (10 atoms, 300 k-points): 21 s on 4 vCPUs (Intel Xeon)."]}}